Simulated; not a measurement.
{"formula": "KV2TeO8", "space_group": "C2/m", "property": "relaxed structure and formation energy", "method": {"name": "r²SCAN", "program": "dft", "known_error": "On oxides and halides in our tests, it missed measured formation enthalpies by 0.07 eV per atom and volumes by 1% on average. Its competing phases and elements may have used any of our builds. Put on one zero, their energies agreed within 0.13 meV per atom in nine of ten, but about one magnetic run in fifty ended in another state."}, "notes": ["A learned potential took the relaxation's first steps, and DFT finished it. No distortion of lower symmetry was looked for, except any that an order of spins or orbitals brings, so the crystal may be unstable against one.", "The values with spin–orbit coupling rest on a further run, with no atom moved. All the others leave it out.", "The hull is built from a list of measured and predicted phases of these elements, in the same method. Most of those were relaxed by a learned potential and then loosely by DFT, which in a few left the potential's cell as it was.", "In our tests the cohesive energies of 22 transition metals missed by 0.4 eV per atom on average, and a compound carries its elements' errors in proportion.", "The states at the Fermi level are averaged over about 0.1 eV.", "A label such as O1 counts that element's sites, in the structure's order.", "The formation energy is relative to bcc K, bcc V, trigonal Te and O₂ molecules.", "Our list of phases has no other structure of this formula, so none was compared."], "values": {"formation_energy_eV_per_atom": -2.041, "energy_above_hull_meV_per_atom": 53, "cohesive_energy_eV_per_atom": 4.97, "band_gap_eV": 0.0, "states_at_fermi_level_per_eV_per_atom": 0.2, "unenhanced_sommerfeld_coefficient_mJ_per_K2_per_mol_of_atoms": 0.47, "density_g_per_cm3": 3.42, "volume_Å3_per_atom": 16.06, "magnetic_order": "none", "formation_energy_with_spin_orbit_eV_per_atom": -2.034, "band_gap_with_spin_orbit_eV": 0.0, "states_at_fermi_level_with_spin_orbit_per_eV_per_atom": 0.2, "dimensions_of_bonding": 3, "is_polar": false, "nearest_neighbours_Å": {"V–O": 1.61, "Te–O": 1.98, "K–O": 2.82}, "neighbours": {"K": "10 O (4 at 2.82, 2 at 2.88 and 4 at 3.37 Å)", "V": "4 O (1 at 1.61, 1 at 1.75 and 2 at 1.77 Å) [VO₄ tetrahedron, uneven bonds]", "Te": "6 O (2 at 1.98 and 4 at 2.00 Å) [TeO₆ octahedron]", "O1": "1 V at 1.75 Å and 1 Te at 1.98 Å (V–O–Te 143°)", "O2": "1 V at 1.61 Å and 3 K (1 at 2.88 and 2 at 3.37 Å)", "O3": "1 V at 1.77 Å, 1 Te at 2.00 Å (V–O–Te 136°) and 1 K at 2.82 Å"}, "shortest_distances_of_other_pairs_Å": {"K–V": 3.76}, "lowest_mixture_of_other_formulas": [{"formula": "KV3O8", "space_group": "P2_1/m", "share_of_atoms": 0.438, "formation_energy_eV_per_atom": -2.523, "structure_is_from": "the Materials Project"}, {"formula": "KVTeO6", "space_group": "Ima2", "share_of_atoms": 0.234, "formation_energy_eV_per_atom": -1.866, "structure_is_from": "our own calculations"}, {"formula": "K4V6O12(TeO6)(TeO3)2", "space_group": "R-3c", "share_of_atoms": 0.193, "formation_energy_eV_per_atom": -2.141}, {"formula": "Te4O9", "space_group": "R-3", "share_of_atoms": 0.135, "formation_energy_eV_per_atom": -1.032, "structure_is_from": "the Materials Project"}], "energy_above_that_mixture_meV_per_atom": 53}, "structure": {"cell": {"a": 8.708, "b": 5.711, "c": 7.771, "beta": 94.2}, "sites": [["K", "2a", 0, 0, 0], ["V", "4i", 0.3752, 0, 0.7074], ["Te", "2c", 0, 0, 0.5], ["O", "4i", 0.2272, 0, 0.5427], ["O", "4i", 0.3102, 0, 0.8958], ["O", "8j", 0.0152, 0.242, 0.3165]], "relaxed_in": "r²SCAN", "before_relaxation": {"source": "a calculated one from the Alexandria database", "space_group": "C2/m", "cell": {"a": 8.982, "b": 5.79, "c": 7.962, "beta": 92.7}, "sites": [["K", "2a", 0, 0, 0], ["V", "4i", 0.3678, 0, 0.705], ["Te", "2c", 0, 0, 0.5], ["O", "4i", 0.2236, 0, 0.5455], ["O", "4i", 0.3031, 0, 0.8948], ["O", "8j", 0.0222, 0.2422, 0.3177]]}}, "notes_on_the_results": {"notes": ["Through its 4 O, V shares corners with 3 Te. Through its 6 O, Te shares corners with 6 V. That count leaves out K.", "No lower state came from starting with parallel or opposed spins.", "Its Fermi level lies about 0.3 eV above a gap of about 2.3 eV, with 1 electron between them for every 12 atoms, and about 0.6 eV below a gap of about 0.4 eV, with 1 hole between them for every 12 atoms."]}, "run_times": {"relaxation_and_ground_state": ["The learned potential PET-OMat, first guess at the structure, which DFT may not use (12 atoms): 7 s on 4 vCPUs (Intel Xeon).", "r²SCAN single point, 4 runs (12 atoms): from 10 s (144 k-points, light settings) to 16 s (48 k-points, spin-polarised) on 4 vCPUs (Intel Xeon), summing to 50 s.", "r²SCAN single point, 8 runs: from 7 s (12 atoms, 480 k-points) to 36 s (24 atoms, 96 k-points, spin-polarised, light settings) on 16 vCPUs (Intel Xeon), summing to 1.8 min.", "r²SCAN relaxation (12 atoms, 196 k-points, 8 steps): 16 s on 16 vCPUs (Intel Xeon).", "r²SCAN single point with band energies (12 atoms, 240 k-points, bands at 356 k-points): 9 s on 16 vCPUs (AMD EPYC).", "r²SCAN single point with density of states (12 atoms, 108 k-points, 864-point k-mesh for the density of states): 8 s on 16 vCPUs (AMD EPYC).", "r²SCAN+SOC single point with density of states (12 atoms, 108 k-points, 864-point k-mesh for the density of states): 37 s on 16 vCPUs (Intel Xeon).", "Together these used 52 vCPU-minutes."]}}